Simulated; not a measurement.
{"formula": "NaSeBr4", "space_group": "P-1", "property": "one free layer's structure and bands, and the energy to peel it off the crystal", "method": {"name": "r²SCAN+rVV10, with HSE06 for the gap that is marked so", "program": "dft", "known_error": "Layers with moments or a Hubbard U are all but untested against measurement, and in our tests of r²SCAN+rVV10 on others its exfoliation energies lay within the wide scatter of measurements for three crystals and 35% under the one measurement for a fourth, the gaps of 11 monolayers were on average a fifth narrower than tunnelling spectra give on a substrate (which itself narrows them), and the ionisation energies of three dichalcogenides were within 0.15 eV of the usual values on a substrate, so that with the narrow gaps their affinities came out 0.4 to 0.6 eV too large, while wide-gap BN's ionisation energy was 1.5 eV too small. Those tests were all without HSE06."}, "notes": ["The gap is called direct or indirect in the zone of the layer's magnetic cell.", "Here k is in the reciprocal vectors of the layer's cell.", "The layer's values leave out spin–orbit coupling.", "The free layer keeps the order of spins that it has within the crystal, and no other was tried.", "The shortest contact between the crystal's layers is Br–Br.", "The layer was relaxed with about 14 Å of vacuum between its images, keeping its symmetry, and wasn't tested for distortions or unstable vibrations. Its cell is converged to about 0.3% by its stress, with any steps made between relaxations in fixed cells.", "The space group and the ground state are the bulk crystal's, as are the sizes of the errors in the later notes, though their warnings about the method hold for the layer too.", "The remaining notes are on the crystal's structure and ground state.", "r²SCAN+rVV10 can choose the wrong magnetic order, or give one to a crystal that really has none."], "caution": "Some of these results are doubtful; see the notes after them.", "structure": {"free_layer": {"layer_group_in_its_standard_setting": "p-1", "cell": {"a": 8.082, "b": 8.174, "gamma": 117.05}, "columns": ["element", "x", "y", "height_Å", "moment_within_its_sphere_μB"], "atoms": [["Na", 0.0, 0.0, 0.0, 0.0], ["Na", 0.5, 0.5, 0.0, 0.0], ["Se", 0.0, 0.5, 0.0, -0.24], ["Se", 0.5, 0.0, 0.0, 0.24], ["Br", 0.2748, 0.6239, -1.579, 0.04], ["Br", 0.7748, 0.1239, -1.579, -0.04], ["Br", 0.3473, 0.1504, -1.493, 0.01], ["Br", 0.8473, 0.6504, -1.493, -0.01], ["Br", 0.1527, 0.3496, 1.493, -0.01], ["Br", 0.6527, 0.8496, 1.493, 0.01], ["Br", 0.2252, 0.8761, 1.579, -0.04], ["Br", 0.7252, 0.3761, 1.579, 0.04]], "relaxed_in": "r²SCAN+rVV10"}, "bulk_crystal": {"cell": {"a": 4.25, "b": 6.315, "c": 6.958, "alpha": 101.34, "beta": 91.28, "gamma": 101.2}, "sites": [["Na", "1a", 0, 0, 0], ["Se", "1f", 0.5, 0, 0.5], ["Br", "2i", 0.1716, 0.2568, 0.3959], ["Br", "2i", 0.4238, 0.7521, 0.1523]], "relaxed_in": "r²SCAN+rVV10", "starting_structure": "a calculated one from the Alexandria database"}}, "values": {"exfoliation_energy_meV_per_Å2": 11.8, "exfoliation_energy_meV_per_atom": 58, "layer_band_gap_eV": 0.46, "layer_gap_is_direct": null, "layer_least_direct_gap_eV": 0.53, "layer_least_direct_gap_at": "k = (0, 0.5)", "layer_band_gap_hse06_eV": 1.27, "layer_ionisation_energy_eV": 6.65, "layer_electron_affinity_eV": 6.18, "layer_magnetic_order": "antiferromagnetic", "layer_thickness_between_outermost_nuclei_Å": 3.16, "layer_strain_when_freed_percent": {"least": -0.7, "greatest": 0.3}, "layer_spacing_in_the_crystal_Å": 6.06, "shortest_contact_between_layers_Å": 3.64}, "ground_state": {"method": "r²SCAN+rVV10", "program": "dft", "energy_above_hull_meV_per_atom": 58, "magnetic_order": "antiferromagnetic"}, "notes_on_the_results": {"notes": ["The layer's gap comes out indirect, with its valence top at k = (0, 0.5) and its conduction bottom at k = (0.5, 0), but by under 0.1 eV, too little for the method to settle.", "In HSE06, by the DFT code, at the same positions and without spin–orbit coupling, the layer's gap is 1.27 eV. The crystal's gap in HSE06 is 0.82 eV.", "The cell given is the layer's magnetic one, with 2 times the area of its chemical cell.", "The remaining notes are on the crystal's structure and ground state.", "In r²SCAN+rVV10, a gap as narrow as this crystal's is often half the real one, or less."]}, "run_times": {"this_property": ["r²SCAN+rVV10 single point, 11 runs (12 atoms, spin-polarised): from 14 s to 20 s (both of those: 96 k-points) on 16 vCPUs (Intel Xeon), summing to 3.0 min.", "r²SCAN+rVV10 relaxation in a fixed cell, 5 runs (12 atoms, 16 k-points, spin-polarised, cell with vacuum): from 20 s (4 steps) to 37 s (5 steps) on 16 vCPUs (Intel Xeon), summing to 2.1 min.", "r²SCAN+rVV10 single point with band energies, 3 runs (12 atoms, 16 k-points, spin-polarised, cell with vacuum): from 46 s (bands at 30 k-points) to 1.7 min (bands at 104 k-points) on 16 vCPUs (Intel Xeon), summing to 3.6 min.", "HSE06 single point with band energies (12 atoms, 4 k-points, bands at 5 k-points, spin-polarised, cell with vacuum): 39 s on 32 vCPUs (Intel Xeon).", "HSE06 single point with band energies (12 atoms, 3×3×3 k-mesh, bands at 6 k-points, spin-polarised): 50 s on 16 vCPUs (Intel Xeon).", "Together these used 2.9 vCPU-hours."]}}